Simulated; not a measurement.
{"formula": "BaGdCuSe3", "space_group": "Cmcm", "property": "lattice thermal conductivity", "of": {"temperature_K": 300}, "method": {"name": "the phonons' Boltzmann equation with three-phonon, four-phonon and isotope scattering but none by spins, and wave-like tunnelling between branches, on forces from r²SCAN+rVV10", "program": "The DFT code, phono3py 4.13 and FourPhonon 1.3, with our own scripts for the force constants", "known_error": "In our test of r²SCAN near 300 K on 44 crystals that are bonded in three dimensions, it lay typically 13% above single crystals' measured values and 50% above polycrystals', and one in ten was off by a factor of 2. None of those was a metal or a magnet, or held hydrogen."}, "notes": ["The conductivity is a mean over directions, for the perfect lattice as it is at 0 K, whether or not that survives to this temperature.", "The force constants were fitted to the forces in 58 randomly displaced supercells, with Born charges found by perturbation theory with PBEsol, on the crystal as relaxed in that.", "The strongest bonds set the cubic forces' share, which says little of a loosely held atom.", "The carriers' medians are weighted by the heat that each mode carries, and that of the free path needn't be the product of the other two. These medians follow whichever modes still carry the heat, so more scattering can raise them.", "The carriers' speed along a direction is only its part that way, and the figures that name no direction are of the mean.", "Branches are counted from the lowest at each wavevector.", "The phonons' mesh has 750 wavevectors, and a listed mode's share of the heat is that of all its equivalent wavevectors together. The modes nearest Γ also stand for the longer waves that the mesh misses, so their shares, and those of the lowest frequencies, depend on the mesh.", "Tunnelling between branches is in the conductivity, and is left out of the shares of the heat and of the medians.", "An element's sites are numbered in the order in which the structure lists them.", "The heat capacity and the diffusivity too are the vibrations' alone.", "Wavevectors q are in the reciprocal axes of the conventional cell. After ≡ comes the shortest equivalent one.", "The remaining notes are on the crystal's structure and ground state.", "The gap in r²SCAN+rVV10 is typically 20 to 30% too narrow, by our tests.", "r²SCAN+rVV10 can choose the wrong magnetic order, or give one to a crystal that really has none."], "values": {"conductivity_W_per_m_K": 2.1, "conductivity_by_axis_W_per_m_K": {"a": 3.1, "b": 1.4, "c": 1.6}, "isotopically_pure_conductivity_W_per_m_K": 2.1, "conductivity_in_100_nm_grains_W_per_m_K": 1.5, "conductivity_by_axis_within_one_100_nm_grain_W_per_m_K": {"a": 2.4, "b": 0.95, "c": 1.3}, "frequency_below_which_heat_is_carried_in_100_nm_grains_cm-1": {"50%": 47, "90%": 114}, "percent_of_heat_by_the_lowest_three_branches_in_100_nm_grains": 56, "lattice_thermal_diffusivity_mm2_per_s": 1.3, "isochoric_heat_capacity_MJ_per_m3_K": 1.56, "heat_carriers": {"median_free_path_nm": 22, "median_speed_km_per_s": 1.8, "median_lifetime_ps": 12, "percent_of_heat_capacity_that_carries_half_the_heat": 1.4}, "heat_carriers_along_the_best_direction": {"median_speed_km_per_s": 1.6, "median_lifetime_ps": 11, "percent_of_heat_capacity_that_carries_half_the_heat": 1.0}, "heat_carriers_along_the_worst_direction": {"median_speed_km_per_s": 1.5, "median_lifetime_ps": 20, "percent_of_heat_capacity_that_carries_half_the_heat": 0.24}, "frequency_below_which_heat_is_carried_cm-1": {"50%": 40, "90%": 107}, "percent_of_heat_by_frequency_cm-1": {"0 to 20": 14, "20 to 40": 35, "40 to 60": 25, "60 to 80": 12, "80 to 100": 3, "100 to 120": 6, "120 to 140": 3, "over 140": 3}, "percent_of_heat_by_branch": {"1": 18, "2": 21, "3": 27, "4": 7, "5": 7, "6": 2, "7 to 36": 19}, "modes_that_carry_the_most_heat": [{"branch": 3, "at": "q = (0, 1/5, 0)", "equivalent_wavevectors": 2, "frequency_cm-1": 16, "speed_km_per_s": 3.4, "lifetime_ps": 100, "percent_of_heat": 3.2}, {"branch": 3, "at": "q = (1/15, 0, 0)", "equivalent_wavevectors": 2, "frequency_cm-1": 22, "speed_km_per_s": 4.0, "lifetime_ps": 59, "percent_of_heat": 3.2}, {"branch": 2, "at": "q = (1/15, 1/5, 0)", "equivalent_wavevectors": 4, "frequency_cm-1": 14, "speed_km_per_s": 2.0, "lifetime_ps": 98, "percent_of_heat": 2.2}, {"branch": 3, "at": "q = (1/15, 1/5, 0)", "equivalent_wavevectors": 4, "frequency_cm-1": 29, "speed_km_per_s": 4.0, "lifetime_ps": 25, "percent_of_heat": 2.2}, {"branch": 3, "at": "q = (1/15, 1/5, 1/5)", "equivalent_wavevectors": 8, "frequency_cm-1": 34, "speed_km_per_s": 3.3, "lifetime_ps": 15, "percent_of_heat": 1.8}, {"branch": 3, "at": "q = (1/15, 0, 1/5)", "equivalent_wavevectors": 4, "frequency_cm-1": 31, "speed_km_per_s": 3.5, "lifetime_ps": 23, "percent_of_heat": 1.8}, {"branch": 3, "at": "q = (0, 0, 1/5)", "equivalent_wavevectors": 2, "frequency_cm-1": 24, "speed_km_per_s": 3.4, "lifetime_ps": 38, "percent_of_heat": 1.8}, {"branch": 1, "at": "q = (0, 1/5, 1/5)", "equivalent_wavevectors": 4, "frequency_cm-1": 15, "speed_km_per_s": 2.0, "lifetime_ps": 51, "percent_of_heat": 1.4}], "heat_capacity_weighted_anharmonic_linewidth_percent_of_frequency": 2.5, "cubic_forces_at_classical_thermal_displacements_percent_of_harmonic": 21, "four_phonon_percent_of_heat_carrying_phonons_scattering": 10, "tunnelling_percent_of_conductivity": 6}, "structure": {"cell": {"a": 4.17, "b": 13.912, "c": 10.673}, "sites": [["Ba", "4c", 0, 0.2541, 0.25], ["Gd", "4a", 0, 0, 0], ["Cu", "4c", 0, 0.5328, 0.25], ["Se", "4c", 0, 0.9319, 0.25], ["Se", "8f", 0, 0.3641, 0.5638]], "relaxed_in": "r²SCAN+rVV10", "starting_structure": "a measured one from the Crystallography Open Database"}, "ground_state": {"method": "r²SCAN+rVV10", "program": "dft", "energy_above_hull_meV_per_atom": 0, "magnetic_order": "antiferromagnetic"}, "notes_on_the_results": {"notes": ["The forces are those of the antiferromagnetic state that was calculated, at 0 K. Its spins then have less symmetry than the crystal, so the fit averages the force constants over their domains, and misses the harmonic forces by 0.6%. Heat that the spins carry is left out, and so is their scattering of phonons. That scattering would lower the lattice's part, above all where the spins are disordered. In our test at 300 K, MnF₂, MnO and MnTe, and NiO and Fe₂O₃ with a U, came out at 0.7 to 1.4 times their measured conductivities, but Cr₂O₃ at 3.4 times.", "The conductivity would be 11% higher without four-phonon scattering, and 1% lower in the relaxation-time approximation.", "Our own correction for the longest sound waves, which phono3py's mesh samples poorly, gives 10% of the conductivity.", "The grains' walls are taken to scatter every phonon. The conductivity in grains includes 0.12 W/(m K) of tunnelling, which was calculated again with the walls' scattering added to the modes' widths. The values by axis within one grain include tunnelling.", "Tunnelling isn't calculated again for the mean values without four-phonon scattering and with one isotope of each element, but is held at 0.12 W/(m K).", "By the fitted force constants, the lowest optical mode at Γ is 46 cm⁻¹, with 35% of its kinetic energy on Gd, 32% on Ba and 31% on Se (22% on Se2); and the lowest mode of the waves that double the cell, at the zone-boundary point q = (1, 0, 0) ≡ (0, 1, 0), is 17 cm⁻¹, moving the atoms mostly along c, with 34% of its kinetic energy on Se (27% on Se2), 31% on Ba and 29% on Gd. Under 40 cm⁻¹ the fit can be off by tens of cm⁻¹, and can hide a weak instability. A mode can be low because its atoms are heavy, so these shares needn't show which atom is held most loosely.", "A separate calculation of its harmonic spectrum, by frozen waves, found no imaginary mode at its own wavevectors."]}, "run_times": {"this_property": ["Drawing of randomly displaced supercells: 2 s on 4 vCPUs (AMD EPYC).", "r²SCAN+rVV10 single point, 62 runs (spin-polarised): from 50 s (72 atoms, 4 k-points) to 5.8 min (120 atoms, 9 k-points) on 16 vCPUs (AMD EPYC), summing to 1.9 h.", "PBEsol single point (24 atoms, 20 k-points, spin-polarised): 33 s on 4 vCPUs (AMD EPYC).", "PBEsol single point (24 atoms, 72 k-points, spin-polarised): 35 s on 16 vCPUs (AMD EPYC).", "PBEsol relaxation (24 atoms, 20 k-points, spin-polarised, 6 steps): 26 s on 16 vCPUs (AMD EPYC).", "PBEsol single point with band energies, 2 runs (24 atoms, 72 k-points, spin-polarised): 45 s (bands at 30 k-points) and 75 s (bands at 69 k-points) on 16 vCPUs (AMD EPYC).", "PBEsol DFPT permittivity and Born charges with their ground state (24 atoms, 40 k-points, further k-points of its own for the field's response, spin-polarised): 6.7 min on 16 vCPUs (AMD EPYC).", "phono3py and FourPhonon, phonon Boltzmann transport with three-phonon scattering and randomly sampled four-phonon processes, after a fit of force constants to given forces (12 atoms, 750 three-phonon q-points): 4.2 min on 16 vCPUs (AMD EPYC).", "Together these used 34 vCPU-hours."]}}